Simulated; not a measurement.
{"formula": "Sm2Co7B3", "space_group": "P6/mmm", "property": "magnetic moments under pressure", "method": {"name": "r²SCAN, from cells of slightly less and more volume with the shape and atoms relaxed, at 0 K", "program": "our DFT code", "known_error": "In our tests of r²SCAN on three strongly magnetic metals, the net moment's fall with pressure was within 12% of the measured one in two of them, but three times too small in YFe₂, and in 29 crystals whose d ln m/d ln V was 1 or more, another meta-GGA found no magnetic order in half, and typically differed by a factor of two in the rest; none of those tests used our PAW files with 4f in the core."}, "notes": ["The remaining notes are on the crystal's structure and ground state.", "Sm is calculated as trivalent, with its 4f electrons held in the core, so their moment and levels are left out. Its PAW file is pslibrary's, regenerated with an added f projector that was set by agreement with VASP.", "r²SCAN puts the magnetic metals Cr, Fe and Co too low in energy beside many of their compounds, so one that has been made can seem unstable, most of all where that element is among its competing phases.", "r²SCAN can give a metal moments that are too large, or that the real one lacks, and can choose the wrong order."], "caution": "Some of these results are doubtful; see the notes after them.", "values": {"log_moment_slope_with_log_volume": 1.28, "hydrostatic_bulk_modulus_GPa": 183}, "structure": {"cell": {"a": 5.085, "c": 12.598}, "sites": [["Sm", "1a", 0, 0, 0], ["Sm", "1b", 0, 0, 0.5], ["Sm", "2e", 0, 0, 0.2637], ["Co", "2c", "1/3", "2/3", 0], ["Co", "6i", 0.5, 0, 0.154], ["Co", "6i", 0.5, 0, 0.3853], ["B", "2d", "1/3", "2/3", 0.5], ["B", "4h", "1/3", "2/3", 0.2709]], "relaxed_in": "r²SCAN", "starting_structure": "a calculated one from the Materials Project"}, "ground_state": {"method": "r²SCAN", "program": "our DFT code", "energy_above_hull_meV_per_atom": 56, "magnetic_order_without_4f_moments": "ferromagnetic"}, "notes_on_the_results": {"notes": ["Those differ slightly, which adds to the error of any difference between the runs, and can by itself fail a check.", "With 2% less and more volume (steps of 0.02 in ln V), and the shape and atoms relaxed, in the same magnetic order, the pressure changes by +3.80 and −3.52 GPa, which is a bulk modulus of 183 GPa. Each 1% of volume changes a by 0.32% and c by 0.36%.", "The integral of the spin density's size, which is 0.66 μB per atom, changes by −2.71% when squeezed and by +2.43% when stretched, so d ln m/d ln V is 1.28. The net moment changes by −0.117 and +0.093 μB per formula unit."]}, "run_times": {"this_property": ["Our DFT code, r²SCAN relaxation in a fixed cell, 5 runs (24 atoms, 400 k-points, spin-polarised): from 66 s (1 step) to 7.0 min (5 steps) on 16 vCPUs, summing to 20 min.", "Our DFT code, r²SCAN relaxation in a fixed cell, 2 runs (24 atoms, 400 k-points, spin-polarised, 3 steps): 37 to 40 s each on 16 vCPUs (AMD EPYC).", "Together these used 5.6 vCPU-hours."]}}